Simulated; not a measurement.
{"formula": "KCoInCl6", "space_group": "C2", "property": "relaxed structure and formation energy", "method": {"name": "r²SCAN+U+rVV10 (U = 2.3 eV on Co)", "program": "dft", "known_error": "On oxides and halides with a U in our tests, it missed measured formation enthalpies by 0.03 eV per atom and volumes by 2% on average. Its competing phases and elements may have used any of our builds. Put on one zero, their energies agreed within 0.13 meV per atom in nine of ten, but about one magnetic run in fifty ended in another state."}, "notes": ["A learned potential took the relaxation's first steps, and DFT finished it. No distortion of lower symmetry was looked for, except any that an order of spins or orbitals brings, so the crystal may be unstable against one.", "The hull is built from a list of measured and predicted phases of these elements, in the same method. Most of those were relaxed by a learned potential and then loosely by DFT, which in a few left the potential's cell as it was.", "The energies of the metals with a U, and of O₂, F₂ and Cl₂, each have a shift that is fitted to measured formation enthalpies.", "A label such as Cl1 counts that element's sites, in the structure's order.", "The crystal's structure is within 0.1 Å of space group P312.", "The formation energy is relative to bcc K, Co's fitted energy, fcc In and Cl₂'s fitted energy.", "Our list of phases has no other structure of this formula, so none was compared.", "Its gap is called direct or indirect in the zone of the magnetic cell, which is twice as large as the crystal's primitive cell and folds its bands.", "In our tests on five chlorides and bromides, the gap in r²SCAN with a U was up to 1.5 eV too narrow.", "r²SCAN+U+rVV10 can choose the wrong magnetic order, or give one to a crystal that really has none.", "With a U, an order of the d orbitals can distort a crystal far more than it really does."], "caution": "Some of these results are doubtful; see the notes after them.", "structure": {"cell": {"a": 6.421, "b": 11.179, "c": 6.752, "beta": 90.18}, "sites": [["K", "2a", 0, 0, 0], ["Co", "2b", 0, 0.6667, 0.5], ["In", "2b", 0, 0.3337, 0.5], ["Cl", "4c", 0.1261, 0.5042, 0.7137], ["Cl", "4c", 0.177, 0.8138, 0.7103], ["Cl", "4c", 0.19, 0.1822, 0.711]], "relaxed_in": "r²SCAN+U+rVV10 (U = 2.3 eV on Co)", "before_relaxation": {"source": "a calculated one from the Alexandria database", "space_group": "P312", "cell": {"a": 6.529, "c": 6.997}, "sites": [["K", "1a", 0, 0, 0], ["Co", "1d", "1/3", "2/3", 0.5], ["In", "1f", "2/3", "1/3", 0.5], ["Cl", "6l", 0.0122, 0.3803, 0.7046]]}}, "values": {"formation_energy_eV_per_atom": -1.476, "energy_above_hull_meV_per_atom": 8, "band_gap_eV": 3.41, "gap_is_direct": false, "least_direct_gap_eV": 3.47, "density_g_per_cm3": 2.92, "volume_Å3_per_atom": 26.93, "magnetic_order": "antiferromagnetic", "kind_of_order_is_decided_in_this_method": false, "net_moment_μB_per_formula_unit": 0.0, "dimensions_of_bonding": 3, "is_polar": false, "nearest_neighbours_Å": {"Co–Cl": 2.45, "In–Cl": 2.52, "K–Cl": 3.08}, "neighbours": {"K": "6 Cl at 3.08 Å [KCl₆ octahedron, angles 84 to 97°]", "Co": "6 Cl (2 at 2.45 and 4 at 2.46 Å) [CoCl₆ octahedron, angles 85 to 97°]", "In": "6 Cl (2 at 2.52 and 4 at 2.53 Å) [InCl₆ octahedron, angles 82 to 97°]", "Cl1": "1 Co at 2.46 Å, 1 In at 2.52 Å (Co–Cl–In 97°) and 1 K at 3.08 Å", "Cl2": "1 Co at 2.45 Å, 1 In at 2.53 Å (Co–Cl–In 97°) and 1 K at 3.08 Å", "Cl3": "1 Co at 2.46 Å, 1 In at 2.53 Å (Co–Cl–In 96°) and 1 K at 3.08 Å"}, "shortest_distances_of_other_pairs_Å": {"Co–In": 3.71}, "lowest_mixture_of_other_formulas": [{"formula": "K3InCl6", "space_group": "P2_1/c", "share_of_atoms": 0.37, "formation_energy_eV_per_atom": -1.95, "structure_is_from": "the Materials Project"}, {"formula": "CoCl2", "space_group": "R-3m", "share_of_atoms": 0.333, "formation_energy_eV_per_atom": -1.06, "structure_is_from": "the Materials Project"}, {"formula": "InCl3", "space_group": "C2/m", "share_of_atoms": 0.296, "formation_energy_eV_per_atom": -1.377, "structure_is_by_analogy": true}], "energy_above_that_mixture_meV_per_atom": 8}, "notes_on_the_results": {"notes": ["The lowest orders that were compared lie within 1 meV per magnetic atom of each other, so in this method the crystal would order only below about 10 K, if at all, unless other pairs of spins couple more strongly.", "The crystal's relaxation began in space group P312 with 9 atoms in the primitive cell, and didn't keep that symmetry.", "Through its 6 Cl, Co shares edges with 3 In. Through its 6 Cl, In shares edges with 3 Co. That count leaves out K.", "The magnetic order is undecided, since the lowest states are too close to rank with confidence.", "The gap depends on the order: in r²SCAN+U+rVV10 and on the same k-points, another state, with a net moment of 3.0 μB per formula unit, has a gap that is 0.07 eV narrower.", "Occupations of the d shells' natural orbitals, out of 1 for each spin, with U = 2.3 eV on Co: Co, majority 1.00 × 5 and minority 0.99 × 2, 0.13 × 2, 0.03.", "The electrons with a U may settle in several states, and this is the lowest that a search found in this cell. The orbitals with a U have less symmetry than the starting structure, and the atoms were free to follow."]}, "run_times": {"relaxation_and_ground_state": ["The learned potential PET-OMat, first guess at the structure, which DFT may not use (9 atoms): 7 s on 4 vCPUs (AMD EPYC).", "r²SCAN+U+rVV10 single point (9 atoms, 4×4×4 k-mesh, spin-polarised): 56 s on 4 vCPUs (Intel Xeon).", "r²SCAN+U+rVV10 search for the lowest filling of the orbitals, 4 runs (spin-polarised, light settings): from 30 s (18 atoms, 9 k-points) to 5.0 min (9 atoms, 12 k-points) on 4 vCPUs (Intel Xeon), summing to 11 min.", "r²SCAN+U+rVV10 single point, 17 runs: from 7 s (9 atoms, 3×3×3 k-mesh, light settings) to 50 s (9 atoms, 4×4×4 k-mesh, spin-polarised) on 4 vCPUs, summing to 6.8 min.", "r²SCAN+U+rVV10 single point, 5 runs (18 atoms, spin-polarised, light settings): from 4 s (12 k-points) to 11 s (18 k-points) on 16 vCPUs, summing to 39 s.", "r²SCAN+U+rVV10 relaxation, 7 runs (spin-polarised): from 9 s (9 atoms, 36 k-points, 5 steps) to 67 s (18 atoms, 90 k-points, 2 steps) on 16 vCPUs, summing to 2.9 min.", "r²SCAN+U+rVV10 single point with band energies, 2 runs (18 atoms, 90 k-points, spin-polarised): 43 s (bands at 107 k-points) and 64 s (bands at 60 k-points) on 16 vCPUs.", "Together these used 2.7 vCPU-hours."]}}